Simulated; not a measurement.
{"formula": "CuAu2ZnGa", "space_group": "P2_1/m", "property": "relaxed structure and formation energy", "method": {"name": "r²SCAN", "program": "our DFT code", "known_error": "On alloys and other crystals with few anions or none in our tests, it missed measured formation enthalpies by 0.05 eV per atom and volumes by 1.5% on average. Its competing phases and elements may have used any of our builds. Put on one zero, their energies agreed within 0.13 meV per atom in nine of ten, but about one magnetic run in fifty ended in another state."}, "notes": ["The values with spin–orbit coupling rest on a further run, with no atom moved. All the others leave it out. In our tests on six compounds, our DFT code and VASP differed by 0.01 eV per atom on average in the coupling's effect on the formation energy.", "The hull is built from a list of measured and predicted phases of these elements, in the same method. Most of those were relaxed by a learned potential and then loosely by DFT, which in a few left the potential's cell as it was.", "In our tests the cohesive energies of 22 transition metals missed by 0.4 eV per atom on average, and a compound carries its elements' errors in proportion.", "The states at the Fermi level are averaged over about 0.1 eV.", "A label such as Au1 counts that element's sites, in the structure's order.", "The formation energy is relative to fcc Cu, fcc Au, hcp Zn and α-Ga.", "Our list of phases has no other structure of this formula, so none was compared."], "structure": {"cell": {"a": 6.332, "b": 3.756, "c": 6.412, "beta": 89.69}, "sites": [["Cu", "2e", 0.2148, 0.25, 0.2582], ["Au", "2e", 0.6722, 0.25, 0.4689], ["Au", "2e", 0.8226, 0.25, 0.0348], ["Zn", "2e", 0.0514, 0.25, 0.6605], ["Ga", "2e", 0.4581, 0.25, 0.8287]], "relaxed_in": "r²SCAN", "before_relaxation": {"source": "a calculated one from the Alexandria database", "space_group": "P2_1/m", "cell": {"a": 6.604, "b": 3.518, "c": 6.856, "beta": 91.01}, "sites": [["Cu", "2e", 0.2319, 0.25, 0.2511], ["Au", "2e", 0.6768, 0.25, 0.4618], ["Au", "2e", 0.8219, 0.25, 0.0421], ["Zn", "2e", 0.0415, 0.25, 0.6639], ["Ga", "2e", 0.4674, 0.25, 0.821]]}}, "values": {"formation_energy_eV_per_atom": -0.127, "energy_above_hull_meV_per_atom": 60, "cohesive_energy_eV_per_atom": 3.14, "band_gap_eV": 0.0, "states_at_fermi_level_per_eV_per_atom": 0.23, "unenhanced_sommerfeld_coefficient_mJ_per_K2_per_mol_of_atoms": 0.55, "density_g_per_cm3": 12.9, "volume_Å3_per_atom": 15.25, "magnetic_order": "none", "formation_energy_with_spin_orbit_eV_per_atom": -0.141, "band_gap_with_spin_orbit_eV": 0.0, "states_at_fermi_level_with_spin_orbit_per_eV_per_atom": 0.23, "dimensions_of_bonding": 3, "is_polar": false, "nearest_neighbours_Å": {"Cu–Zn": 2.58, "Au–Ga": 2.67, "Cu–Au": 2.67}, "neighbours": {"Cu": "3 Zn (2 at 2.58 and 1 at 2.77 Å), 6 Au (4 at 2.67, 1 at 2.87 and 1 at 3.20 Å) and 3 Ga (2 at 2.85 and 1 at 3.15 Å) [cuboctahedron]", "Au1": "3 Cu (2 at 2.67 and 1 at 3.20 Å), 3 Ga (1 at 2.67 and 2 at 2.80 Å), 3 Zn (2 at 2.69 and 1 at 2.70 Å) and 3 Au (2 at 2.90 and 1 at 2.94 Å) [cuboctahedron]", "Au2": "3 Ga (1 at 2.67 and 2 at 2.73 Å), 3 Cu (2 at 2.67 and 1 at 2.87 Å), 3 Zn (1 at 2.80 and 2 at 2.83 Å) and 3 Au (1 at 2.94 and 2 at 2.96 Å) [cuboctahedron]", "Zn": "3 Cu (2 at 2.58 and 1 at 2.77 Å), 6 Au at 2.69 to 2.83 Å, 1 Ga at 2.80 Å and 2 Zn at 2.86 Å [cuboctahedron]", "Ga": "6 Au (2 at 2.67, 2 at 2.73 and 2 at 2.80 Å), 1 Zn at 2.80 Å, 3 Cu (2 at 2.85 and 1 at 3.15 Å) and 2 Ga at 2.94 Å [cuboctahedron]"}, "shortest_distances_of_other_pairs_Å": {"Cu–Cu": 3.76}, "lowest_mixture_of_other_formulas": [{"formula": "AuGa", "space_group": "Pnma", "share_of_atoms": 0.3, "formation_energy_eV_per_atom": -0.219, "structure_is_from": "the Materials Project"}, {"formula": "AuZn", "space_group": "P2_13", "share_of_atoms": 0.3, "formation_energy_eV_per_atom": -0.232, "structure_is_by_analogy": true}, {"formula": "CuAu2Zn", "space_group": "Fm-3m", "share_of_atoms": 0.2, "formation_energy_eV_per_atom": -0.153, "structure_is_from": "the Materials Project"}, {"formula": "Cu3Ga", "space_group": "Pmmn", "share_of_atoms": 0.2, "formation_energy_eV_per_atom": -0.105, "structure_is_by_analogy": true}], "energy_above_that_mixture_meV_per_atom": 60}, "notes_on_the_results": {"notes": ["DFT reaches this structure both by itself and after a learned potential has taken the relaxation's first steps. No distortion of lower symmetry was looked for, except any that an order of spins or orbitals brings, so the crystal may be unstable against one.", "The AuZn in the mixture lies 10 meV per atom below a measured form, which is in space group Pm-3m (COD 1510322).", "No lower state came from starting with parallel spins."]}, "run_times": {"relaxation_and_ground_state": ["The learned potential PET-MAD, first guess at the structure, which DFT may not use (10 atoms): 12 s on 4 vCPUs (Intel Xeon).", "Our DFT code, r²SCAN single point, 3 runs (10 atoms): from 14 s (60 k-points, spin-polarised) to 15 s (192 k-points, light settings) on 4 vCPUs (Intel Xeon), summing to 43 s.", "Our DFT code, r²SCAN single point, 3 runs (10 atoms): from 7 s (192 k-points, spin-polarised, light settings) to 24 s (560 k-points) on 16 vCPUs, summing to 48 s.", "Our DFT code, r²SCAN relaxation, 5 runs (10 atoms): from 6 s (90 k-points, 6 steps) to 25 s (224 k-points, 11 steps) on 16 vCPUs, summing to 80 s.", "Our DFT code, r²SCAN single point with band energies (10 atoms, 288 k-points, bands at 384 k-points): 30 s on 16 vCPUs (Intel Xeon).", "Our DFT code, r²SCAN single point with density of states (10 atoms, 128 k-points, 1,024-point k-mesh for the density of states): 11 s on 16 vCPUs (AMD EPYC).", "Our DFT code, r²SCAN+SOC single point with density of states (10 atoms, 128 k-points, 1,024-point k-mesh for the density of states): 49 s on 16 vCPUs (AMD EPYC).", "Together these used 62 vCPU-minutes."]}}